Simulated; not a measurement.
{"formula": "Ag2RhF8", "space_group": "C2/m", "property": "phonon spectrum", "method": {"name": "harmonic phonons by finite displacements in r²SCAN", "program": "Our DFT code for the forces and phonopy 4.13 for the interpolation, with our own scripts for the force constants and sums", "known_error": "In our tests of r²SCAN, 11 of 136 crystals with a measured structure had an imaginary mode, and in 7 crystals whose lowest mode was at 20i to 73i cm⁻¹, VASP's lay within 9 cm⁻¹ of it."}, "notes": ["The force constants are from frozen waves at 6 distinct wavevectors, on a superlattice that is at least 9 Å across. The softest waves were calculated again with more k-points.", "The zone's boundary is listed only where a wave doubles the cell.", "The dispersion's lines are in the reciprocal axes of the conventional cell, and run from Γ up to the wave that doubles the primitive cell. A point with * is interpolated, which is least sure for the lowest branches, and can make a real mode imaginary. On a superlattice under 10 Å across, a low mode with * can be off by half or more, as one was in our test of HfVGe. Without the LO–TO splitting, its longitudinal modes may be too low at ζ = 0, and any interpolated point is less sure.", "A negative frequency is an imaginary one.", "Wavevectors q are in the reciprocal axes of the conventional cell.", "The remaining notes are on the crystal's structure and ground state.", "r²SCAN can choose the wrong magnetic order, or give one to a crystal that really has none."], "caution": "Some of these results are doubtful; see the notes after them.", "structure": {"cell": {"a": 9.084, "b": 7.367, "c": 4.537, "beta": 85.44}, "sites": [["Ag", "4i", 0.3629, 0, 0.2609], ["Rh", "2a", 0, 0, 0], ["F", "4i", 0.1331, 0, 0.311], ["F", "4i", 0.4067, 0, 0.7509], ["F", "8j", 0.1215, 0.1823, 0.8142]], "relaxed_in": "r²SCAN", "starting_structure": "a calculated one from the Alexandria database"}, "values": {"has_imaginary_modes": true, "most_imaginary_frequency_cm-1": -47, "most_imaginary_at": "q = (0, 0, 1/2)", "highest_frequency_cm-1": 603, "optical_frequencies_at_gamma_cm-1": [46, 62, 83, 101, 111, 120, 135, 147, 160, 168, 175, 198, 216, 226, 248, 263, 266, 270, 293, 299, 310, 316, 385, 401, 516, 530, 553, 554, 576, 586], "frequencies_at_zone_boundary_cm-1": {"q = (0, 0, 1/2)": [-47, -21, 42, 68, 82, 101, 110, 120, 121, 124, 144, 148, 149, 169, 171, 174, 198, 224, 229, 258, 268, 271, 287, 290, 333, 377, 417, 513, 516, 553, 557, 584, 587], "q = (1/2, 1/2, 1/2)": [-45, -39, 54, 61, 82, 91, 100, 108, 122, 135, 138, 145, 145, 146, 155, 188, 205, 223, 227, 260, 264, 272, 298, 317, 317, 373, 418, 501, 520, 559, 561, 580, 594], "q = (1, 0, 1/2)": [-44, 48, 52, 75, 78, 87, 116, 122, 126, 127, 137, 142, 142, 156, 169, 172, 196, 220, 229, 258, 267, 273, 293, 296, 332, 378, 418, 510, 519, 553, 558, 584, 593], "q = (1/2, 1/2, 0)": [29, 30, 62, 78, 86, 89, 94, 94, 107, 139, 140, 148, 151, 166, 196, 211, 222, 256, 268, 270, 280, 297, 301, 310, 314, 375, 408, 501, 531, 554, 560, 583, 598], "q = (1, 0, 0)": [30, 34, 36, 40, 57, 82, 110, 114, 134, 136, 136, 156, 164, 175, 190, 216, 227, 259, 260, 266, 274, 290, 305, 307, 315, 384, 404, 504, 528, 551, 555, 592, 603]}, "dispersion_cm-1": {"(ζ, 0, 0)": {"ζ = 0": [0, 0, 0, 46, 62, 83, 101, 111, 120, 135, 147, 160, 168, 175, 198, 216, 226, 248, 263, 266, 270, 293, 299, 310, 316, 385, 401, 516, 530, 553, 554, 576, 586], "ζ = 1/2*": [18, 25, 37, 62, 63, 80, 106, 109, 126, 139, 143, 144, 157, 175, 196, 218, 225, 259, 261, 265, 278, 295, 298, 310, 317, 374, 408, 510, 527, 551, 554, 587, 595], "ζ = 1": [30, 34, 36, 40, 57, 82, 110, 114, 134, 136, 136, 156, 164, 175, 190, 216, 227, 259, 260, 266, 274, 290, 305, 307, 315, 384, 404, 504, 528, 551, 555, 592, 603]}, "(0, ζ, 0)": {"ζ = 0": [0, 0, 0, 46, 62, 83, 101, 111, 120, 135, 147, 160, 168, 175, 198, 216, 226, 248, 263, 266, 270, 293, 299, 310, 316, 385, 401, 516, 530, 553, 554, 576, 586], "ζ = 5/12*": [-19, 19, 42, 68, 84, 86, 95, 95, 113, 135, 149, 158, 163, 172, 192, 212, 222, 257, 260, 270, 270, 291, 306, 309, 317, 384, 403, 502, 532, 556, 558, 588, 589], "ζ = 1/2*": [-16, 22, 41, 75, 85, 86, 93, 95, 113, 134, 148, 157, 163, 172, 191, 211, 223, 256, 263, 270, 270, 291, 307, 310, 316, 384, 403, 501, 532, 556, 558, 590, 592], "ζ = 1": [30, 34, 36, 40, 57, 82, 110, 114, 134, 136, 136, 156, 164, 175, 190, 216, 227, 259, 260, 266, 274, 290, 305, 307, 315, 384, 404, 504, 528, 551, 555, 592, 603]}, "(0, 0, ζ)": {"ζ = 0": [0, 0, 0, 46, 62, 83, 101, 111, 120, 135, 147, 160, 168, 175, 198, 216, 226, 248, 263, 266, 270, 293, 299, 310, 316, 385, 401, 516, 530, 553, 554, 576, 586], "ζ = 1/4*": [-8, 16, 49, 58, 78, 78, 87, 115, 116, 143, 144, 155, 168, 174, 197, 217, 222, 228, 234, 263, 265, 272, 288, 297, 325, 380, 410, 515, 521, 551, 562, 578, 587], "ζ = 1/2": [-47, -21, 42, 68, 82, 101, 110, 120, 121, 124, 144, 148, 149, 169, 171, 174, 198, 224, 229, 258, 268, 271, 287, 290, 333, 377, 417, 513, 516, 553, 557, 584, 587]}}, "density_of_states": {"bin_width_cm-1": 40, "percent_of_modes": [4, 9, 11, 14, 7, 8, 10, 9, 2, 3, 3, 0, 4, 7, 8, 0], "percent_imaginary": 2.1}, "mean_frequency_cm-1": null, "zero_point_energy_meV_per_atom": null, "vibrational_entropy_J_per_K_mol_atoms": null, "isochoric_heat_capacity_J_per_K_mol_atoms": null}, "ground_state": {"method": "r²SCAN", "program": "our DFT code", "energy_above_hull_meV_per_atom": 43, "magnetic_order": "antiferromagnetic"}, "notes_on_the_results": {"notes": ["With so small a gap the electrons are smeared by 0.15 eV, as a metal's are, which can put some of them across it.", "The band gap in r²SCAN is too small for Born charges, so the LO–TO splitting is left out near Γ, and the top of each band of modes may be too low. So may the highest frequency, and any gap between the bands may be too wide or not be real.", "There are imaginary modes at 3 of the 6 wavevectors that were calculated. The lowest calculated mode is 47i cm⁻¹ at q = (0, 0, 1/2). It has 100% of its kinetic energy on F. F moves furthest. So the crystal would distort at 0 K, unless zero-point motion prevents it. Heat can make such a structure stable, which harmonic phonons can't show.", "The sums over the modes don't count as values, since they need every mode to be real. With every imaginary mode, which is 2.1% of all, taken as a real one of the same size, the sums over the zone give a mean frequency of 253 cm⁻¹, a zero-point energy of 47.0 meV per atom, and at 298 K an entropy of 29.2 and a heat capacity of 21.4 J/(K·mol of atoms). The lowest gap in the spectrum runs from 336 to 370 cm⁻¹.", "The forces are those of its calculated antiferromagnetic order at 0 K.", "The remaining notes are on the crystal's structure and ground state.", "Without a U, the gap in r²SCAN of a compound with moments on an open d shell can be several times too narrow.", "The ground state leaves out spin–orbit coupling, which is strong on Rh, and can change or remove the moments, and with them the order and any gap."]}, "run_times": {"this_property": ["Our DFT code, r²SCAN single point, 151 runs (spin-polarised): from 28 s (22 atoms, 216 k-points) to 6.1 min (44 atoms, 256 k-points) on 16 vCPUs (AMD EPYC), summing to 6.9 h.", "phonopy, phonon spectrum and thermal properties from given force constants (11 atoms): 1 s on 4 vCPUs (AMD EPYC).", "phonopy, phonon density of states from given force constants (11 atoms): 1 s on 4 vCPUs (AMD EPYC).", "phonopy, phonon dispersion from given force constants (11 atoms): 1 s on 4 vCPUs (AMD EPYC).", "Together these used 110 vCPU-hours."]}}